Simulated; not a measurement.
{"material": "amorphous Hf₈₁Mg₁₉ oxide", "family": "amorphous high-κ oxides", "design": {"base": "Hf", "second": "Mg", "second_percent": 19, "third": null, "third_percent": 0, "fourth": null, "fourth_percent": 0, "nitrogen": 0}, "nominal_atomic_percent": {"Hf": 28.83, "Mg": 6.76, "O": 64.41}, "method": "One cell of this glass, which learned potentials quenched from the melt and DFT then relaxed. One cell's values scatter about the glass's. Springs kept the hot anions from pairing. So fast a quench leaves more disorder than a real glass has, and the composition may really crystallise or unmix. VASP then calculated the cells in r²SCAN+rVV10 at one k-point, without spin. A cell counts as relaxed if no force is over 0.15 eV/Å. A learned potential proposes how the ions follow a strain or a field, and directions in which it slides are pinned. That can leave one cell's modulus a fifth too high. The moduli are Voigt's averages, an upper bound. Neighbours are counted within 1.32 times the cation's usual distance to its three nearest anions, and their means are over the cations. The mean bond length averages each kind of bond's median. The formation energy is from the elements' crystals and molecules, whose runs had their own cutoff and k-meshes, with no correction. The electrons' responses are plain r²SCAN's. The spectrum is of independent electrons on a finer mesh, with the empty bands raised by HSE06's shift. Tauc's line is fitted where α is 30,000 to 200,000 per cm, and no gap is given where it ends well below the cells' lowest transitions. The index is at 633 nm, from ε∞ in a finite field, with that spectrum's dispersion.", "check_against_measurements": {"summary": "Against measurements on dense films and bulk glasses of oxides and oxynitrides, this method's mean error, and its root-mean-square error in a change, were: density 1% low and 5% (45 cases); Young's modulus 18% low and 21% (29 cases); index 1% high and 3% (34 cases); dielectric constant κ 3% low and 37% (76 cases); Tauc gap 13% low and 23% (31 cases, and 1 with no value). Over amorphous materials of all sorts, they were 1% high and 2% for 50 bond lengths, and 1% high and 13% for 53 coordination numbers. No formation energy or thermal conductivity was compared.", "properties": {"density": {"bar": "met", "least_change_taken_as_resolved": "12%"}, "Young's modulus": {"bar": "missed, with an error in a change of 21% (23% among films), against a bar of 11% and 64% for predicting no change", "least_change_taken_as_resolved": "26%"}, "refractive index": {"bar": "missed, with an error in a change of 4.1% among films, against a bar of 3.5% and 19% for predicting no change", "least_change_taken_as_resolved": "7%"}, "dielectric constant κ": {"bar": "missed, with an error in a change of 37% (45% among films), against a bar of 15% and 90% for predicting no change", "least_change_taken_as_resolved": "57%"}, "Tauc gap": {"bar": "missed, with an error in a change of 23%, against a bar of 9% and 39% for predicting no change", "least_change_taken_as_resolved": "26%"}, "mean bond length": {"bar": "missed, with an error in a change of 2.7% among films, against a bar of 2% and 22% for predicting no change", "least_change_taken_as_resolved": "4%"}, "mean coordination number": {"bar": "missed, with an error in a change of 13% (15% among films), against a bar of 10% and 69% for predicting no change", "least_change_taken_as_resolved": "17%"}}}, "atoms_in_the_cell": {"Hf": 29, "Mg": 7, "O": 65}, "density_g_per_cm3": 8.589, "youngs_modulus_gpa": 117.754, "mean_coordination": 5.972, "mean_bond_length_angstrom": 2.079, "formation_energy_ev_per_atom": -3.579, "bulk_modulus_gpa": 109.455, "shear_modulus_gpa": 44.58, "failures": [], "structure_from_the_learned_potential": {"cubic_cell_side_angstrom": 10.749, "positions_angstrom": {"Hf": [[8.3, 8.549, 5.053], [2.655, 5.585, 4.37], [4.712, 2.359, 3.727], [7.388, 8.244, 8.289], [2.704, 2.019, 0.755], [8.981, 2.781, 9.655], [10.667, 3.206, 1.813], [0.144, 7.111, 2.415], [3.525, 1.117, 8.403], [9.602, 0.346, 6.529], [7.537, 7.082, 2.338], [0.19, 8.147, 9.836], [5.556, 5.764, 10.162], [8.124, 1.482, 3.694], [1.774, 2.426, 5.934], [5.942, 0.438, 10.182], [3.128, 4.753, 8.017], [0.239, 10.733, 3.468], [2.394, 5.85, 0.398], [5.548, 9.496, 2.963], [8.37, 9.831, 0.98], [3.163, 8.417, 8.78], [6.222, 0.457, 6.109], [0.603, 0.535, 9.749], [0.856, 7.948, 6.237], [10.144, 5.001, 4.658], [4.689, 7.837, 5.936], [8.261, 5.343, 7.312], [5.838, 3.283, 7.494]], "Mg": [[6.684, 4.297, 4.806], [8.936, 5.956, 10.462], [4.937, 5.967, 2.714], [2.906, 10.381, 5.269], [2.442, 9.331, 1.528], [7.586, 4.15, 1.975], [0.397, 5.318, 8.166]], "O": [[7.776, 9.078, 2.832], [1.418, 3.94, 7.195], [6.208, 0.481, 4.005], [3.239, 5.906, 6.354], [7.859, 7.235, 6.545], [10.222, 5.992, 6.522], [2.338, 8.015, 10.74], [2.072, 6.373, 2.397], [2.05, 1.952, 9.42], [2.841, 8.494, 6.678], [0.89, 6.757, 4.556], [6.721, 2.856, 3.127], [10.563, 2.07, 0.073], [9.235, 7.567, 9.049], [1.781, 3.849, 1.194], [4.718, 9.933, 5.824], [4.409, 1.748, 10.256], [4.958, 4.239, 9.082], [9.399, 3.016, 3.457], [6.824, 5.498, 3.31], [0.153, 1.366, 5.381], [5.766, 2.499, 5.614], [7.607, 9.874, 6.819], [4.171, 4.308, 3.784], [7.679, 3.352, 8.14], [4.306, 5.372, 0.954], [9.917, 1.242, 8.336], [7.55, 1.555, 10.314], [6.313, 8.335, 4.665], [7.248, 9.517, 9.871], [1.003, 1.605, 2.553], [5.686, 1.142, 7.97], [0.291, 6.511, 0.371], [4.08, 6.997, 4.186], [3.636, 9.725, 3.009], [8.501, 4.366, 5.548], [6.277, 10.491, 1.284], [9.016, 7.756, 1.084], [8.099, 1.445, 5.77], [9.165, 7.108, 3.891], [1.376, 9.614, 8.866], [1.836, 4.881, 9.499], [8.979, 3.853, 0.66], [3.145, 1.599, 4.707], [6.2, 5.01, 6.587], [9.977, 9.032, 6.563], [1.182, 9.586, 4.86], [9.139, 0.556, 2.165], [10.22, 5.193, 2.601], [7.09, 6.277, 8.93], [2.242, 0.684, 6.962], [9.506, 4.74, 8.942], [1.214, 4.04, 4.583], [7.164, 5.72, 0.746], [10.047, 9.891, 10.521], [3.829, 6.528, 9.334], [0.556, 9.106, 2.284], [9.208, 10.364, 4.504], [3.721, 2.914, 7.297], [5.686, 7.713, 1.918], [1.972, 0.183, 0.527], [4.189, 10.068, 9.244], [4.134, 1.766, 2.021], [1.188, 7.216, 8.224], [5.355, 8.044, 7.828]]}}, "structure_relaxed_by_dft": {"cubic_cell_side_angstrom": 10.728, "positions_angstrom": {"Hf": [[8.286, 8.538, 5.026], [2.642, 5.573, 4.339], [4.711, 2.34, 3.719], [7.389, 8.238, 8.27], [2.652, 2.0, 0.789], [8.972, 2.771, 9.631], [10.623, 3.192, 1.817], [0.136, 7.098, 2.431], [3.538, 1.157, 8.413], [9.596, 0.331, 6.514], [7.515, 7.078, 2.332], [0.2, 8.14, 9.831], [5.527, 5.786, 10.109], [8.118, 1.481, 3.696], [1.791, 2.415, 5.931], [5.918, 0.433, 10.182], [3.119, 4.759, 7.998], [0.264, 10.723, 3.467], [2.373, 5.815, 0.404], [5.527, 9.486, 2.975], [8.36, 9.828, 0.978], [3.163, 8.413, 8.752], [6.213, 0.458, 6.109], [0.608, 0.545, 9.697], [0.856, 7.904, 6.233], [10.113, 4.955, 4.642], [4.695, 7.779, 5.933], [8.252, 5.35, 7.296], [5.835, 3.3, 7.469]], "Mg": [[6.634, 4.306, 4.781], [8.919, 5.964, 10.437], [4.909, 5.98, 2.69], [2.899, 10.335, 5.318], [2.431, 9.298, 1.511], [7.469, 4.145, 1.904], [0.395, 5.298, 8.163]], "O": [[7.768, 9.071, 2.837], [1.411, 3.935, 7.18], [6.205, 0.487, 4.005], [3.209, 5.907, 6.323], [7.84, 7.228, 6.524], [10.197, 5.961, 6.512], [2.33, 7.992, 10.705], [2.077, 6.366, 2.397], [2.048, 1.98, 9.426], [2.846, 8.477, 6.662], [0.872, 6.729, 4.537], [6.721, 2.851, 3.12], [10.554, 2.064, 0.073], [9.223, 7.555, 9.024], [1.75, 3.859, 1.202], [4.736, 9.885, 5.795], [4.399, 1.747, 10.262], [4.95, 4.234, 9.068], [9.449, 2.98, 3.522], [6.783, 5.486, 3.273], [0.177, 1.346, 5.366], [5.762, 2.494, 5.603], [7.606, 9.854, 6.806], [4.175, 4.293, 3.785], [7.673, 3.363, 8.117], [4.302, 5.367, 0.939], [9.897, 1.257, 8.305], [7.555, 1.524, 10.286], [6.305, 8.291, 4.642], [7.227, 9.485, 9.868], [1.055, 1.6, 2.512], [5.684, 1.159, 7.966], [0.294, 6.499, 0.381], [4.072, 6.995, 4.169], [3.614, 9.713, 2.991], [8.445, 4.37, 5.527], [6.272, 10.48, 1.304], [9.001, 7.75, 1.08], [8.09, 1.43, 5.762], [9.144, 7.078, 3.879], [1.366, 9.586, 8.83], [1.829, 4.856, 9.482], [8.928, 3.818, 0.679], [3.169, 1.566, 4.73], [6.14, 5.041, 6.56], [9.96, 8.995, 6.539], [1.178, 9.55, 4.859], [9.146, 0.577, 2.16], [10.2, 5.17, 2.594], [7.085, 6.265, 8.894], [2.223, 0.681, 6.999], [9.486, 4.736, 8.946], [1.235, 4.017, 4.573], [7.146, 5.736, 0.717], [10.024, 9.886, 10.483], [3.8, 6.509, 9.289], [0.551, 9.09, 2.284], [9.207, 10.346, 4.49], [3.716, 2.918, 7.272], [5.668, 7.718, 1.899], [1.965, 0.153, 0.494], [4.195, 10.061, 9.23], [4.117, 1.75, 2.021], [1.186, 7.187, 8.209], [5.342, 8.03, 7.84]]}}, "run_times": ["melt and quench on the learned potential PET-MAD-S 1.6 (with VASP's single points, to correct its pressure), 6 runs (99 to 101 atoms): 6,379 to 6,593 s each on 4 vCPUs (AMD EPYC).", "r²SCAN+rVV10 relaxation in VASP, 6 runs (99 to 101 atoms): 293 to 473 s each on 16 vCPUs (AMD EPYC, Intel Xeon).", "r²SCAN response to a field in VASP, 4 runs (99 to 101 atoms): 858 to 1,734 s each on 16 vCPUs (AMD EPYC, Intel Xeon).", "r²SCAN+rVV10 force constants in VASP, 4 runs (99 to 101 atoms): 627 to 842 s each on 16 vCPUs (AMD EPYC).", "r²SCAN+rVV10 elastic constants in VASP, 6 runs (99 to 101 atoms): 774 to 1,447 s each on 16 vCPUs (AMD EPYC, Intel Xeon).", "HSE06 levels in VASP, 4 runs (99 to 101 atoms): 290 to 336 s each on 16 vCPUs (AMD EPYC).", "r²SCAN optical spectrum in VASP, 4 runs (99 to 101 atoms): 483 to 778 s each on 16 vCPUs (AMD EPYC, Intel Xeon)."]}